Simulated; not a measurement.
{"series": "on hydroxylated monoclinic HfO₂(-111), with 2.3 terminal OH and 2.3 bridging OH per nm²: MF₆ binds at O–H and loses F as HF", "what_changes": "the central atom M", "about": "These values are gathered from the members' own records, and the series may have further members that aren't given here. A pair of members is compared in the methods that have both. The methods disagree on it if two put it in opposite orders, each by more than any stated margin, and it's otherwise too close to tell if one is within that margin. Signs are counted likewise. A percentage is null where the mean size is within the margin. Agreement between methods doesn't show that they're right.", "quantities": [{"quantity": "the barrier from the lowest earlier minimum on the surface to the saddle, in eV", "methods_and_checks": ["Plane-wave PAW DFT on slabs in the DFT code, with no zero-point terms. A learned potential proposed the structures, r²SCAN+rVV10 converged them, and any other method is a single point on those. This sort of step missed our check against measurements. Against 4 measured apparent activation energies, of silanes with silica's OH and of water with Al–CH₃, with zero-point terms added, r²SCAN+rVV10 was off by 0.27 eV on average (31% of their mean size), and too low in 2. On the same structures the error was 0.26 eV (30%) in HSE06-D3(BJ), 0.28 eV (33%) in rev-vdW-DF2, 0.48 eV (56%) in RPBE. Of 5 differences over 0.3 eV between those cases, r²SCAN+rVV10 had the right sign in 3, and was off by 0.45 eV (55%) on average. One reference was measured in supercritical CO₂, and one is our slope through two measured rates. No barrier of a metal precursor, or on a nitride, was checked. As a rough test of energies, one molecule's ligand exchanges in r²SCAN+rVV10 released this share of a whole cycle's measured heat, which includes the film's condensation: 72% for Al₂O₃. RPBE has no dispersion term, so can put a state that dispersion binds, as it does a large adsorbed molecule, far too high. The methods' agreement is therefore also counted without it."], "members": [{"member": "Mo", "note": "Its own record lists a doubt.", "r²SCAN+rVV10": 0.92, "HSE06-D3(BJ)": 0.73, "rev-vdW-DF2": 0.76, "RPBE": 0.29, "ωB97M-V": 0.96}, {"member": "W", "note": "Its own record lists a doubt.", "r²SCAN+rVV10": 1.05, "HSE06-D3(BJ)": 0.9, "rev-vdW-DF2": 0.88, "RPBE": 0.38, "ωB97M-V": 1.15}], "agreement": {"margin": 0.03, "all methods but RPBE": {"on_each_member's_sign": {"agree": 2, "disagree": 0}, "on_each_pair's_order": {"agree": 1, "disagree": 0}}, "all methods": {"on_each_member's_sign": {"agree": 2, "disagree": 0}, "on_each_pair's_order": {"agree": 1, "disagree": 0}}, "HSE06-D3(BJ) against r²SCAN+rVV10": {"on_each_member's_sign": {"agree": 2, "disagree": 0}, "on_each_pair's_order": {"agree": 1, "disagree": 0}, "mean_difference": -0.17, "mean_absolute_difference_as_percent_of_the_mean_size": 17.3, "mean_absolute_difference_in_changes_between_members_as_percent_of_their_mean_size": 30.8}, "rev-vdW-DF2 against r²SCAN+rVV10": {"on_each_member's_sign": {"agree": 2, "disagree": 0}, "on_each_pair's_order": {"agree": 1, "disagree": 0}, "mean_difference": -0.165, "mean_absolute_difference_as_percent_of_the_mean_size": 16.8, "mean_absolute_difference_in_changes_between_members_as_percent_of_their_mean_size": 7.7}, "ωB97M-V against r²SCAN+rVV10": {"on_each_member's_sign": {"agree": 2, "disagree": 0}, "on_each_pair's_order": {"agree": 1, "disagree": 0}, "mean_difference": 0.07, "mean_absolute_difference_as_percent_of_the_mean_size": 7.1, "mean_absolute_difference_in_changes_between_members_as_percent_of_their_mean_size": 46.2}, "RPBE against r²SCAN+rVV10": {"on_each_member's_sign": {"agree": 2, "disagree": 0}, "on_each_pair's_order": {"agree": 1, "disagree": 0}, "mean_difference": -0.65, "mean_absolute_difference_as_percent_of_the_mean_size": 66.0, "mean_absolute_difference_in_changes_between_members_as_percent_of_their_mean_size": 30.8}}}, {"quantity": "the largest rise on the whole way from the reactants to the products, any desorption included, in eV", "methods_and_checks": ["Plane-wave PAW DFT on slabs in the DFT code, with no zero-point terms. A learned potential proposed the structures, r²SCAN+rVV10 converged them, and any other method is a single point on those. This sort of step missed our check against measurements. Against 4 measured apparent activation energies, of silanes with silica's OH and of water with Al–CH₃, with zero-point terms added, r²SCAN+rVV10 was off by 0.27 eV on average (31% of their mean size), and too low in 2. On the same structures the error was 0.26 eV (30%) in HSE06-D3(BJ), 0.28 eV (33%) in rev-vdW-DF2, 0.48 eV (56%) in RPBE. Of 5 differences over 0.3 eV between those cases, r²SCAN+rVV10 had the right sign in 3, and was off by 0.45 eV (55%) on average. One reference was measured in supercritical CO₂, and one is our slope through two measured rates. No barrier of a metal precursor, or on a nitride, was checked. As a rough test of energies, one molecule's ligand exchanges in r²SCAN+rVV10 released this share of a whole cycle's measured heat, which includes the film's condensation: 72% for Al₂O₃. RPBE has no dispersion term, so can put a state that dispersion binds, as it does a large adsorbed molecule, far too high. The methods' agreement is therefore also counted without it."], "members": [{"member": "Mo", "note": "Its own record lists a doubt.", "r²SCAN+rVV10": 0.92, "HSE06-D3(BJ)": 0.73, "rev-vdW-DF2": 0.76, "RPBE": 0.29, "ωB97M-V": 0.96}, {"member": "W", "note": "Its own record lists a doubt.", "r²SCAN+rVV10": 1.05, "HSE06-D3(BJ)": 0.9, "rev-vdW-DF2": 0.88, "RPBE": 0.38, "ωB97M-V": 1.15}], "agreement": {"margin": 0.03, "all methods but RPBE": {"on_each_member's_sign": {"agree": 2, "disagree": 0}, "on_each_pair's_order": {"agree": 1, "disagree": 0}}, "all methods": {"on_each_member's_sign": {"agree": 2, "disagree": 0}, "on_each_pair's_order": {"agree": 1, "disagree": 0}}, "HSE06-D3(BJ) against r²SCAN+rVV10": {"on_each_member's_sign": {"agree": 2, "disagree": 0}, "on_each_pair's_order": {"agree": 1, "disagree": 0}, "mean_difference": -0.17, "mean_absolute_difference_as_percent_of_the_mean_size": 17.3, "mean_absolute_difference_in_changes_between_members_as_percent_of_their_mean_size": 30.8}, "rev-vdW-DF2 against r²SCAN+rVV10": {"on_each_member's_sign": {"agree": 2, "disagree": 0}, "on_each_pair's_order": {"agree": 1, "disagree": 0}, "mean_difference": -0.165, "mean_absolute_difference_as_percent_of_the_mean_size": 16.8, "mean_absolute_difference_in_changes_between_members_as_percent_of_their_mean_size": 7.7}, "ωB97M-V against r²SCAN+rVV10": {"on_each_member's_sign": {"agree": 2, "disagree": 0}, "on_each_pair's_order": {"agree": 1, "disagree": 0}, "mean_difference": 0.07, "mean_absolute_difference_as_percent_of_the_mean_size": 7.1, "mean_absolute_difference_in_changes_between_members_as_percent_of_their_mean_size": 46.2}, "RPBE against r²SCAN+rVV10": {"on_each_member's_sign": {"agree": 2, "disagree": 0}, "on_each_pair's_order": {"agree": 1, "disagree": 0}, "mean_difference": -0.65, "mean_absolute_difference_as_percent_of_the_mean_size": 66.0, "mean_absolute_difference_in_changes_between_members_as_percent_of_their_mean_size": 30.8}}}, {"quantity": "the saddle's energy from the gas, in eV", "methods_and_checks": ["Plane-wave PAW DFT on slabs in the DFT code, with no zero-point terms. A learned potential proposed the structures, r²SCAN+rVV10 converged them, and any other method is a single point on those. This sort of step missed our check against measurements. Against 4 measured apparent activation energies, of silanes with silica's OH and of water with Al–CH₃, with zero-point terms added, r²SCAN+rVV10 was off by 0.27 eV on average (31% of their mean size), and too low in 2. On the same structures the error was 0.26 eV (30%) in HSE06-D3(BJ), 0.28 eV (33%) in rev-vdW-DF2, 0.48 eV (56%) in RPBE. Of 5 differences over 0.3 eV between those cases, r²SCAN+rVV10 had the right sign in 3, and was off by 0.45 eV (55%) on average. One reference was measured in supercritical CO₂, and one is our slope through two measured rates. No barrier of a metal precursor, or on a nitride, was checked. As a rough test of energies, one molecule's ligand exchanges in r²SCAN+rVV10 released this share of a whole cycle's measured heat, which includes the film's condensation: 72% for Al₂O₃. RPBE has no dispersion term, so can put a state that dispersion binds, as it does a large adsorbed molecule, far too high. The methods' agreement is therefore also counted without it."], "members": [{"member": "Mo", "note": "Its own record lists a doubt.", "r²SCAN+rVV10": -1.97, "HSE06-D3(BJ)": -1.86, "rev-vdW-DF2": -1.34, "RPBE": 0.05, "ωB97M-V": -1.88}, {"member": "W", "note": "Its own record lists a doubt.", "r²SCAN+rVV10": -1.78, "HSE06-D3(BJ)": -1.71, "rev-vdW-DF2": -1.17, "RPBE": 0.19, "ωB97M-V": -1.71}], "agreement": {"margin": 0.03, "all methods but RPBE": {"on_each_member's_sign": {"agree": 2, "disagree": 0}, "on_each_pair's_order": {"agree": 1, "disagree": 0}}, "all methods": {"on_each_member's_sign": {"agree": 0, "disagree": 2}, "on_each_pair's_order": {"agree": 1, "disagree": 0}}, "HSE06-D3(BJ) against r²SCAN+rVV10": {"on_each_member's_sign": {"agree": 2, "disagree": 0}, "on_each_pair's_order": {"agree": 1, "disagree": 0}, "mean_difference": 0.09, "mean_absolute_difference_as_percent_of_the_mean_size": 4.8, "mean_absolute_difference_in_changes_between_members_as_percent_of_their_mean_size": 21.1}, "rev-vdW-DF2 against r²SCAN+rVV10": {"on_each_member's_sign": {"agree": 2, "disagree": 0}, "on_each_pair's_order": {"agree": 1, "disagree": 0}, "mean_difference": 0.62, "mean_absolute_difference_as_percent_of_the_mean_size": 33.1, "mean_absolute_difference_in_changes_between_members_as_percent_of_their_mean_size": 10.5}, "ωB97M-V against r²SCAN+rVV10": {"on_each_member's_sign": {"agree": 2, "disagree": 0}, "on_each_pair's_order": {"agree": 1, "disagree": 0}, "mean_difference": 0.08, "mean_absolute_difference_as_percent_of_the_mean_size": 4.3, "mean_absolute_difference_in_changes_between_members_as_percent_of_their_mean_size": 10.5}, "RPBE against r²SCAN+rVV10": {"on_each_member's_sign": {"agree": 0, "disagree": 2}, "on_each_pair's_order": {"agree": 1, "disagree": 0}, "mean_difference": 2.0, "mean_absolute_difference_as_percent_of_the_mean_size": 106.4, "mean_absolute_difference_in_changes_between_members_as_percent_of_their_mean_size": 26.3}}}, {"quantity": "the adsorption energy, in eV", "methods_and_checks": ["Plane-wave PAW DFT on slabs in the DFT code, with no zero-point terms. A learned potential proposed the structures, r²SCAN+rVV10 converged them, and any other method is a single point on those. This sort of step missed our check against measurements. Against 4 measured apparent activation energies, of silanes with silica's OH and of water with Al–CH₃, with zero-point terms added, r²SCAN+rVV10 was off by 0.27 eV on average (31% of their mean size), and too low in 2. On the same structures the error was 0.26 eV (30%) in HSE06-D3(BJ), 0.28 eV (33%) in rev-vdW-DF2, 0.48 eV (56%) in RPBE. Of 5 differences over 0.3 eV between those cases, r²SCAN+rVV10 had the right sign in 3, and was off by 0.45 eV (55%) on average. One reference was measured in supercritical CO₂, and one is our slope through two measured rates. No barrier of a metal precursor, or on a nitride, was checked. As a rough test of energies, one molecule's ligand exchanges in r²SCAN+rVV10 released this share of a whole cycle's measured heat, which includes the film's condensation: 72% for Al₂O₃. RPBE has no dispersion term, so can put a state that dispersion binds, as it does a large adsorbed molecule, far too high. The methods' agreement is therefore also counted without it."], "members": [{"member": "Mo", "note": "Its own record lists a doubt.", "r²SCAN+rVV10": -2.9, "HSE06-D3(BJ)": -2.6, "rev-vdW-DF2": -2.1, "RPBE": -0.24, "ωB97M-V": -2.84}, {"member": "W", "note": "Its own record lists a doubt.", "r²SCAN+rVV10": -2.84, "HSE06-D3(BJ)": -2.61, "rev-vdW-DF2": -2.05, "RPBE": -0.19, "ωB97M-V": -2.86}], "agreement": {"margin": 0.03, "all methods but RPBE": {"on_each_member's_sign": {"agree": 2, "disagree": 0}, "on_each_pair's_order": {"agree": 0, "disagree": 0, "too_close_to_tell": 1}}, "all methods": {"on_each_member's_sign": {"agree": 2, "disagree": 0}, "on_each_pair's_order": {"agree": 0, "disagree": 0, "too_close_to_tell": 1}}, "HSE06-D3(BJ) against r²SCAN+rVV10": {"on_each_member's_sign": {"agree": 2, "disagree": 0}, "on_each_pair's_order": {"agree": 0, "disagree": 0, "too_close_to_tell": 1}, "mean_difference": 0.265, "mean_absolute_difference_as_percent_of_the_mean_size": 9.2, "mean_absolute_difference_in_changes_between_members_as_percent_of_their_mean_size": 116.7}, "rev-vdW-DF2 against r²SCAN+rVV10": {"on_each_member's_sign": {"agree": 2, "disagree": 0}, "on_each_pair's_order": {"agree": 1, "disagree": 0}, "mean_difference": 0.795, "mean_absolute_difference_as_percent_of_the_mean_size": 27.7, "mean_absolute_difference_in_changes_between_members_as_percent_of_their_mean_size": 16.7}, "ωB97M-V against r²SCAN+rVV10": {"on_each_member's_sign": {"agree": 2, "disagree": 0}, "on_each_pair's_order": {"agree": 0, "disagree": 0, "too_close_to_tell": 1}, "mean_difference": 0.02, "mean_absolute_difference_as_percent_of_the_mean_size": 1.4, "mean_absolute_difference_in_changes_between_members_as_percent_of_their_mean_size": 133.3}, "RPBE against r²SCAN+rVV10": {"on_each_member's_sign": {"agree": 2, "disagree": 0}, "on_each_pair's_order": {"agree": 1, "disagree": 0}, "mean_difference": 2.66, "mean_absolute_difference_as_percent_of_the_mean_size": 92.5, "mean_absolute_difference_in_changes_between_members_as_percent_of_their_mean_size": 16.7}}}, {"quantity": "the reaction energy, in eV", "methods_and_checks": ["Plane-wave PAW DFT on slabs in the DFT code, with no zero-point terms. A learned potential proposed the structures, r²SCAN+rVV10 converged them, and any other method is a single point on those. This sort of step missed our check against measurements. Against 4 measured apparent activation energies, of silanes with silica's OH and of water with Al–CH₃, with zero-point terms added, r²SCAN+rVV10 was off by 0.27 eV on average (31% of their mean size), and too low in 2. On the same structures the error was 0.26 eV (30%) in HSE06-D3(BJ), 0.28 eV (33%) in rev-vdW-DF2, 0.48 eV (56%) in RPBE. Of 5 differences over 0.3 eV between those cases, r²SCAN+rVV10 had the right sign in 3, and was off by 0.45 eV (55%) on average. One reference was measured in supercritical CO₂, and one is our slope through two measured rates. No barrier of a metal precursor, or on a nitride, was checked. As a rough test of energies, one molecule's ligand exchanges in r²SCAN+rVV10 released this share of a whole cycle's measured heat, which includes the film's condensation: 72% for Al₂O₃. RPBE has no dispersion term, so can put a state that dispersion binds, as it does a large adsorbed molecule, far too high. The methods' agreement is therefore also counted without it."], "members": [{"member": "Mo", "note": "Its own record lists a doubt.", "r²SCAN+rVV10": -2.78, "HSE06-D3(BJ)": -2.93, "rev-vdW-DF2": -2.23, "RPBE": -1.22, "ωB97M-V": -3.02}, {"member": "W", "note": "Its own record lists a doubt.", "r²SCAN+rVV10": -2.3, "HSE06-D3(BJ)": -2.43, "rev-vdW-DF2": -1.8, "RPBE": -0.74, "ωB97M-V": -2.45}], "agreement": {"margin": 0.03, "all methods but RPBE": {"on_each_member's_sign": {"agree": 2, "disagree": 0}, "on_each_pair's_order": {"agree": 1, "disagree": 0}}, "all methods": {"on_each_member's_sign": {"agree": 2, "disagree": 0}, "on_each_pair's_order": {"agree": 1, "disagree": 0}}, "HSE06-D3(BJ) against r²SCAN+rVV10": {"on_each_member's_sign": {"agree": 2, "disagree": 0}, "on_each_pair's_order": {"agree": 1, "disagree": 0}, "mean_difference": -0.14, "mean_absolute_difference_as_percent_of_the_mean_size": 5.5, "mean_absolute_difference_in_changes_between_members_as_percent_of_their_mean_size": 4.2}, "rev-vdW-DF2 against r²SCAN+rVV10": {"on_each_member's_sign": {"agree": 2, "disagree": 0}, "on_each_pair's_order": {"agree": 1, "disagree": 0}, "mean_difference": 0.525, "mean_absolute_difference_as_percent_of_the_mean_size": 20.7, "mean_absolute_difference_in_changes_between_members_as_percent_of_their_mean_size": 10.4}, "ωB97M-V against r²SCAN+rVV10": {"on_each_member's_sign": {"agree": 2, "disagree": 0}, "on_each_pair's_order": {"agree": 1, "disagree": 0}, "mean_difference": -0.195, "mean_absolute_difference_as_percent_of_the_mean_size": 7.7, "mean_absolute_difference_in_changes_between_members_as_percent_of_their_mean_size": 18.7}, "RPBE against r²SCAN+rVV10": {"on_each_member's_sign": {"agree": 2, "disagree": 0}, "on_each_pair's_order": {"agree": 1, "disagree": 0}, "mean_difference": 1.56, "mean_absolute_difference_as_percent_of_the_mean_size": 61.4, "mean_absolute_difference_in_changes_between_members_as_percent_of_their_mean_size": 0.0}}}]}